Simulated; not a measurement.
{"material": "amorphous LaAlO₃", "defect": "Zr in place of La", "method": "These results are calculated by density functional theory, in the hybrid HSE06 unless a key names another functional. The film is modelled by 6 periodic cells, with no surface, which were chosen from 8 for a low energy and a wide gap. First the learned potential PET-MAD-S 1.6 quenched them from the melt at about 60 K/ps, with springs to keep hot anions from pairing. r²SCAN then aged each by keeping whichever of over 100 local disturbances lowered it, and r²SCAN+rVV10 relaxed it to zero stress. Plain r²SCAN then relaxed its atoms once more. Each site is a random La atom of a cell. The film only relaxes about the defect, and isn't melted or annealed with it, so an impurity that was there during growth may be bonded otherwise. Our plane-wave PAW DFT code relaxed each charge at fixed volume and spin, first in r²SCAN (500 eV) from distorted starts and from the neighbouring charges' structures, and then in HSE06 (450 eV) from the best of those, at the k-point (¼, ¼, ¼), with Γ too for the band edges. Spin–orbit coupling and zero-point motion are left out. Charged cells have Kumagai and Oba's correction, and vertical levels that of Gake et al., both in our own code, with the film's dielectric constants from perturbation theory in r²SCAN, at Γ in one to three of its cells.", "known_error": "In our tests, mostly on vacancies, H and main-group guests in oxides and nitrides, a site's thermodynamic level in HSE06 moved by 0.05 eV in VASP at the same structures (root mean square), by 0.2 in a cell four times as large, and by 0.2 with 60% more starts, which moved a mean of six sites by 0.1. Most hardly moved, and a few by 1 eV or more. Those starts moved HSE06's vertical levels by 0.4 eV, and formation energies in both HSE06 and r²SCAN by 0.2, apart from two sites in Si₃N₄. Where we compared them, HSE06's gaps of such cells lay from about 1.5 eV under measured ones (SiO₂ and AlN) to about 1 over (Nb₂O₅), so whether a level near an edge is in a real film's gap isn't settled.", "check_against_measurements": "In HSE06, eleven vertical levels in amorphous oxides were 0.9 eV from measured absorption, photoemission and detrapping energies (root mean square), which misses our bar of 0.6, though an absorption also has the attraction that these leave out. The error in a change was 1.2 eV, against 2.1 for predicting none. HSE06's thermodynamic levels in two silicate glasses failed against redox potentials in melts: under 80% of pairs were in order, and changes were worse than predicting none. A melt compensates each charge and these cells don't, and the errors follow the defect's charge, by about 1 eV for each unit.", "definitions": "A level is the Fermi level at which two relaxed charges are equal in energy, whatever barrier lies between them. A vertical level keeps the atoms of its first charge, and has no attraction between electron and hole. Each method's edges are its own highest filled and lowest empty levels of the same cell with nothing added. They can be tail states, and they and the film's own traps can lie on the miscoordinated atoms that a fast quench leaves. U is the level at which a charge gains an electron less that at which it loses one. It is given only at sites where every carrier is on or beside the defect, and the spin on the Zr changes in both steps with no bond between anions made or broken, so its mean needn't be the difference of the mean levels. A carrier counts as spread if under about half of it lies in a sphere of 15 atoms' volume. So small a cell can't hold a shallow, hydrogen-like state. A state with no unpaired electron is spin-restricted. Each method has its own state of each charge, which is the lowest that it found, except that one with a spread carrier has to be 0.7 eV lower to count, and one with a carrier trapped elsewhere 0.5 eV. Charges that weren't tried can be lower, as the film itself can trap further carriers. A bond is any contact within 0.45 Å of the covalent radii's sum that no third atom bridges at over 80°. Formation energies have the Fermi level at the method's own valence edge, and exchange atoms with ω-Zr and double hcp La. They leave out what the glass itself gained, where undoing the defect shows a gain. If the Zr held all the change, its formal valence would be the charge plus 3. An atom's spin or share is that in its Voronoi cell.", "charges_tried": ["+1", "0", "−1"], "site": "1 of 6", "place_angstrom": [7.0, 4.27, 6.32], "bonds_of_the_La_that_was_there_in_r2scan": "O at 2.38, O at 2.41, O at 2.41, O at 2.43, O at 2.50, O at 2.74, O at 3.08 Å", "the_host_cells_atoms_by_number_of_bonds_in_r2scan": {"Al": {"4": 18, "5": 3}, "La": {"6": 6, "7": 9, "8": 5, "9": 1}, "O": {"3": 19, "4": 42, "5": 2}}, "structure_before_relaxing_made_from_the_r2scan_host": {"lattice_angstrom": [[11.308, -0.097, 0.206], [-0.097, 11.416, 0.007], [0.204, 0.007, 11.607]], "positions_angstrom": {"Al1": [1.47, 2.74, 6.25], "Al2": [2.61, 8.55, 4.9], "Al3": [5.11, 5.37, 9.05], "Al4": [10.72, 0.56, 5.37], "Al5": [3.9, 3.0, 1.41], "Al6": [9.84, 9.94, 7.42], "Al7": [2.59, 4.5, 3.79], "Al8": [10.85, 7.65, 5.43], "Al9": [9.4, 4.23, 0.49], "Al10": [3.88, 0.74, 11.05], "Al11": [4.68, 2.21, 4.29], "Al12": [1.26, 10.45, 0.66], "Al13": [3.54, 9.13, 10.35], "Al14": [1.08, 6.88, 10.67], "Al15": [7.06, 7.38, 7.76], "Al16": [10.46, 9.15, 10.4], "Al17": [0.74, 9.8, 3.15], "Al18": [0.61, 4.41, 1.35], "Al19": [4.67, 7.02, 3.39], "Al20": [3.34, 0.16, 5.91], "Al21": [7.64, 9.97, 2.11], "La22": [6.93, 4.98, 2.39], "La23": [7.05, 3.17, 10.75], "La24": [4.63, 10.68, 2.52], "La25": [1.61, 1.46, 2.86], "La26": [2.09, 5.69, 7.29], "La27": [3.55, 5.96, 0.56], "La28": [10.14, 7.19, 1.77], "La29": [7.06, 10.79, 10.01], "La30": [7.03, 7.64, 11.42], "La31": [4.37, 8.85, 7.37], "La32": [9.77, 5.81, 8.59], "La33": [1.37, 3.31, 9.9], "La34": [1.24, 11.2, 8.58], "La35": [10.24, 0.76, 11.65], "La36": [6.98, 11.3, 6.13], "La37": [7.73, 7.98, 4.71], "La38": [4.73, 2.14, 8.08], "La39": [10.33, 4.53, 4.85], "La40": [9.42, 1.89, 8.11], "La41": [8.16, 1.67, 3.16], "O42": [8.83, -0.09, 1.9], "O43": [5.46, 1.11, 10.31], "O44": [1.05, 4.07, 3.05], "O45": [3.28, 5.95, 3.18], "O46": [8.37, 1.33, 10.23], "O47": [6.22, 4.05, 8.69], "O48": [2.42, 3.74, 0.78], "O49": [3.03, 7.37, 6.08], "O50": [0.83, 0.72, 0.96], "O51": [9.27, 3.98, 6.99], "O52": [4.03, 8.61, 3.82], "O53": [9.3, 4.18, 10.26], "O54": [8.14, 8.28, 2.21], "O55": [8.94, 9.78, 10.97], "O56": [5.25, 9.03, 9.96], "O57": [11.01, 3.25, 0.4], "O58": [10.76, 9.21, 8.68], "O59": [0.01, 11.2, 3.86], "O60": [0.2, 9.25, 1.59], "O61": [5.29, 3.91, 0.98], "O62": [2.28, 4.11, 5.46], "O63": [8.03, 6.43, 6.65], "O64": [5.95, 1.5, 3.35], "O65": [5.06, 2.96, 5.77], "O66": [0.86, 5.82, 9.3], "O67": [6.89, 10.2, 3.76], "O68": [5.47, 5.98, 10.64], "O69": [3.55, 4.52, 8.88], "O70": [0.3, 2.2, 5.05], "O71": [9.04, 0.99, 5.26], "O72": [10.21, 4.85, 2.09], "O73": [9.87, 6.86, 4.19], "O74": [2.8, 9.53, 8.83], "O75": [7.05, 1.78, 7.45], "O76": [2.47, 1.4, 6.81], "O77": [3.68, 3.2, 3.19], "O78": [5.31, 6.98, 1.72], "O79": [2.21, 10.49, 2.44], "O80": [11.23, 1.38, 9.61], "O81": [0.78, 3.56, 7.61], "O82": [0.45, 10.33, 10.75], "O83": [5.43, 6.63, 7.86], "O84": [3.59, 0.8, 4.32], "O85": [8.13, 3.95, 4.2], "O86": [8.21, 5.77, 0.66], "O87": [6.28, 10.05, 0.96], "O88": [6.06, 6.34, 4.24], "O89": [0.99, 5.96, 0.57], "O90": [4.71, 11.34, 6.86], "O91": [3.79, 1.29, 1.13], "O92": [8.23, 3.04, 1.16], "O93": [2.86, 1.42, 9.79], "O94": [11.26, 6.31, 6.47], "O95": [3.17, 10.48, 11.45], "O96": [10.81, 7.54, 10.97], "O97": [0.94, 8.45, 4.29], "O98": [9.76, 8.92, 5.99], "O99": [7.98, 7.35, 9.24], "O100": [2.65, 7.69, 10.85], "O101": [6.69, 8.86, 6.8], "O102": [10.95, -0.05, 6.99], "O103": [2.56, 10.01, 5.87], "O104": [8.41, 10.8, 7.94], "Zr105": [7.0, 4.27, 6.32]}}, "gap_in_hse06_ev": 5.22, "gap_in_r2scan_ev": 4.06, "levels": [{"charges": "+1/0", "above_valence_edge_in_hse06_ev": 4.26, "below_conduction_edge_in_hse06_ev": 0.95, "above_valence_edge_in_r2scan_ev": 3.47, "notes_on_hse06": ["Here a carrier lies mainly on the film's atoms beyond the defect's first neighbours at charge 0, in a trap that the film has anyway or that the defect made."]}, {"charges": "0/−1", "above_valence_edge_in_hse06_ev": 5.07, "below_conduction_edge_in_hse06_ev": 0.15, "above_valence_edge_in_r2scan_ev": 4.22, "notes_on_hse06": ["Here a carrier lies mainly on the film's atoms beyond the defect's first neighbours at charge 0 and −1, in a trap that the film has anyway or that the defect made."]}], "states_in_hse06": [{"charge": "+1", "unpaired_electrons": 0, "lowest_of_the_charges_tried_at_fermi_levels": "below 4.26 eV", "formation_energy_in_r2scan_ev": -2.33, "correction_included_in_hse06_ev": 0.03, "bonds_of_the_added_Zr": "O at 2.07, O at 2.12, O at 2.13, O at 2.13, O at 2.15, O at 2.23 Å", "unpaired_electrons_tried_in_either_method": [0], "starts": {"HSE06": 2, "r²SCAN": 9}, "largest_force_ev_per_angstrom": 0.01, "relaxed_positions_of_atoms_that_moved_over_0.15_angstrom": {"Al11": [4.85, 2.38, 4.26], "Al15": [6.94, 7.14, 7.62], "Al19": [4.59, 7.1, 3.12], "Al20": [3.54, 0.21, 5.88], "La22": [6.85, 4.65, 2.56], "La24": [4.57, 10.56, 2.43], "La27": [3.55, 5.9, 0.41], "La29": [7.02, 10.8, 10.17], "La35": [10.26, 1.01, 11.67], "La37": [7.68, 7.83, 4.64], "La41": [8.22, 1.5, 3.19], "O42": [8.86, -0.1, 1.75], "O45": [3.29, 5.92, 3.03], "O47": [6.31, 4.06, 8.43], "O55": [8.75, 9.46, 10.94], "O63": [7.6, 5.99, 6.46], "O64": [6.13, 2.22, 3.12], "O65": [5.35, 3.19, 5.7], "O67": [6.89, 10.49, 3.66], "O68": [5.6, 5.75, 10.55], "O75": [7.19, 1.92, 7.19], "O76": [2.64, 1.48, 6.7], "O78": [5.01, 7.33, 1.42], "O82": [0.31, 10.4, 10.8], "O83": [5.24, 6.7, 7.92], "O84": [4.03, 0.8, 4.31], "O85": [8.14, 3.85, 4.48], "O86": [8.1, 5.68, 0.82], "O88": [6.05, 6.44, 3.83], "O90": [4.84, 11.39, 6.93], "O99": [7.94, 7.11, 9.04], "O101": [6.7, 8.67, 6.67], "O103": [2.69, 10.11, 5.82], "Zr105": [7.26, 3.89, 6.42]}}, {"charge": "0", "unpaired_electrons": 1, "carriers": "some trapped elsewhere in the film", "lowest_of_the_charges_tried_at_fermi_levels": "above 4.26 eV and below 5.07 eV", "formation_energy_in_r2scan_ev": 1.14, "bonds_of_the_added_Zr": "O at 2.08, O at 2.10, O at 2.11, O at 2.12, O at 2.15, O at 2.24 Å", "atoms_with_most_spin": [{"atom": "La41", "spin": 0.26, "from_the_added_atom_angstrom": 4.1, "bonds": "O at 2.27, O at 2.28, O at 2.37, O at 2.53, O at 2.70, O at 2.91 Å"}, {"atom": "La25", "spin": 0.2, "from_the_added_atom_angstrom": 6.9, "bonds": "O at 2.19, O at 2.40, O at 2.52, O at 2.59, O at 2.66, O at 2.68, O at 2.99, O at 3.02 Å"}], "other_minima": [{"uncorrected_energy_over_this_in_hse06_ev": 0.05, "unpaired_electrons": 1}], "unpaired_electrons_tried_in_either_method": [1], "starts": {"HSE06": 2, "r²SCAN": 11}, "largest_force_ev_per_angstrom": 0.016, "relaxed_positions_of_atoms_that_moved_over_0.15_angstrom": {"Al11": [4.97, 2.41, 4.31], "Al12": [1.07, 10.47, 0.47], "Al15": [6.95, 7.18, 7.61], "Al16": [10.31, 9.08, 10.37], "Al17": [0.81, 9.92, 3.23], "Al19": [4.64, 7.09, 3.13], "Al20": [3.68, 0.2, 5.97], "La22": [6.85, 4.7, 2.56], "La23": [7.07, 3.34, 10.8], "La25": [1.38, 1.56, 2.82], "La27": [3.59, 5.83, 0.43], "La29": [6.98, 10.82, 10.2], "La35": [10.22, 1.13, 11.69], "La41": [8.31, 1.55, 3.2], "O42": [8.77, -0.06, 1.66], "O45": [3.44, 5.81, 3.04], "O47": [6.35, 4.09, 8.44], "O53": [9.24, 4.3, 10.34], "O55": [8.69, 9.39, 10.9], "O59": [-0.22, 11.2, 3.79], "O60": [0.49, 9.28, 1.64], "O63": [7.66, 6.02, 6.5], "O64": [6.2, 2.38, 3.1], "O65": [5.38, 3.37, 5.7], "O67": [6.94, 10.39, 3.69], "O68": [5.65, 5.72, 10.57], "O75": [7.12, 1.95, 7.17], "O76": [2.74, 1.5, 6.66], "O77": [3.58, 3.01, 3.31], "O78": [5.1, 7.22, 1.43], "O79": [2.29, 10.81, 3.04], "O81": [0.93, 3.55, 7.62], "O82": [0.19, 10.38, 10.7], "O83": [5.26, 6.7, 7.94], "O84": [4.62, 0.72, 4.6], "O85": [8.14, 3.92, 4.48], "O86": [8.12, 5.73, 0.81], "O88": [6.11, 6.5, 3.88], "O90": [4.85, 11.34, 7.2], "O97": [0.94, 8.57, 4.41], "O98": [9.68, 8.81, 6.05], "O99": [7.96, 7.13, 9.04], "O101": [6.68, 8.69, 6.67], "O103": [2.81, 10.11, 5.89], "Zr105": [7.27, 3.95, 6.41]}}, {"charge": "−1", "unpaired_electrons": 2, "carriers": "some trapped elsewhere in the film", "lowest_of_the_charges_tried_at_fermi_levels": "above 5.07 eV", "formation_energy_in_r2scan_ev": 5.36, "correction_included_in_hse06_ev": 0.22, "bonds_of_the_added_Zr": "O at 2.10, O at 2.10, O at 2.14, O at 2.14, O at 2.19, O at 2.28 Å", "atoms_with_most_spin": [{"atom": "La41", "spin": 0.44, "from_the_added_atom_angstrom": 4.0, "bonds": "O at 2.32, O at 2.36, O at 2.41, O at 2.60, O at 2.64, O at 2.89 Å"}, {"atom": "La25", "spin": 0.19, "from_the_added_atom_angstrom": 6.8, "bonds": "O at 2.19, O at 2.40, O at 2.53, O at 2.58, O at 2.64, O at 2.69, O at 2.96, O at 2.96 Å"}, {"atom": "La36", "spin": 0.19, "from_the_added_atom_angstrom": 4.0, "bonds": "O at 2.38, O at 2.39, O at 2.40, O at 2.41, O at 2.56, O at 2.72, O at 3.03 Å"}, {"atom": "Zr105", "spin": 0.15}], "other_minima": [{"uncorrected_energy_over_this_in_hse06_ev": 0.03, "unpaired_electrons": 0}], "unpaired_electrons_tried_in_either_method": [0, 2], "starts": {"HSE06": 6, "r²SCAN": 16}, "largest_force_ev_per_angstrom": 0.019, "relaxed_positions_of_atoms_that_moved_over_0.15_angstrom": {"Al5": [3.97, 2.89, 1.57], "Al11": [5.01, 2.38, 4.31], "Al12": [1.07, 10.46, 0.47], "Al15": [6.94, 7.12, 7.58], "Al16": [10.32, 9.07, 10.36], "Al19": [4.63, 7.06, 3.12], "Al20": [3.66, 0.19, 5.96], "La22": [6.84, 4.72, 2.5], "La25": [1.41, 1.54, 2.82], "La27": [3.59, 5.78, 0.41], "La29": [6.98, 10.8, 10.15], "La32": [9.72, 5.68, 8.51], "La35": [10.19, 1.13, 11.74], "La40": [9.41, 1.71, 8.09], "La41": [8.2, 1.56, 3.26], "O42": [8.74, -0.05, 1.68], "O45": [3.43, 5.79, 3.04], "O47": [6.32, 4.07, 8.44], "O48": [2.4, 3.61, 0.94], "O51": [9.23, 3.81, 7.02], "O52": [3.93, 8.55, 3.71], "O55": [8.69, 9.38, 10.88], "O59": [-0.2, 11.18, 3.8], "O60": [0.47, 9.26, 1.63], "O61": [5.17, 3.93, 0.89], "O63": [7.67, 5.97, 6.48], "O64": [6.05, 2.46, 2.93], "O65": [5.3, 3.33, 5.74], "O67": [6.89, 10.39, 3.67], "O68": [5.64, 5.76, 10.55], "O70": [0.41, 2.12, 5.12], "O71": [9.07, 0.94, 5.42], "O75": [7.11, 1.91, 7.31], "O76": [2.72, 1.48, 6.67], "O77": [3.55, 2.99, 3.35], "O78": [5.1, 7.17, 1.42], "O79": [2.29, 10.77, 2.98], "O82": [0.19, 10.36, 10.7], "O83": [5.24, 6.68, 7.9], "O84": [4.56, 0.69, 4.55], "O85": [8.1, 3.93, 4.41], "O88": [6.1, 6.49, 3.88], "O90": [4.83, 11.35, 7.18], "O98": [9.69, 8.79, 6.04], "O99": [7.94, 7.1, 9.01], "O101": [6.67, 8.65, 6.65], "O103": [2.81, 10.09, 5.86], "Zr105": [7.24, 3.83, 6.37]}}]}